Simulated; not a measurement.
{"formula": "HfAu2", "space_group": "I4/mmm", "property": "relaxed structure and formation energy", "method": {"name": "r²SCAN", "program": "our DFT code", "known_error": "On alloys and other crystals with few anions or none in our tests, it missed measured formation enthalpies by 0.05 eV per atom and volumes by 1.5% on average."}, "notes": ["A learned potential took the relaxation's first steps, and DFT finished it. No distortion of lower symmetry was looked for, except any that an order of spins or orbitals brings, so the crystal may be unstable against one.", "The values with spin–orbit coupling rest on a further run, with no atom moved and the spins started along c. All the others leave it out. In our tests on six compounds, our DFT code and VASP differed by 0.01 eV per atom on average in the coupling's effect on the formation energy.", "The hull is built from a list of measured and predicted phases of these elements, in the same method. Most of those were relaxed by a learned potential and then loosely by DFT, which in a few left the potential's cell as it was.", "In our tests the cohesive energies of 22 transition metals missed by 0.4 eV per atom on average, and a compound carries its elements' errors in proportion.", "The states at the Fermi level are averaged over about 0.1 eV.", "The formation energy is relative to hcp Hf and fcc Au.", "Our list of phases has no other structure of this formula, so none was compared."], "caution": "Some of these results are doubtful; see the notes after them.", "structure": {"cell": {"a": 3.553, "c": 8.722}, "sites": [["Hf", "2a", 0, 0, 0], ["Au", "4e", 0, 0, 0.3325]], "relaxed_in": "r²SCAN", "before_relaxation": {"source": "a calculated one from the Materials Project", "space_group": "I4/mmm", "cell": {"a": 3.546, "c": 8.713}, "sites": [["Hf", "2a", 0, 0, 0], ["Au", "4e", 0, 0, 0.3326]]}}, "values": {"formation_energy_eV_per_atom": -0.596, "energy_above_hull_meV_per_atom": 0, "cohesive_energy_eV_per_atom": 5.0, "band_gap_eV": 0.0, "states_at_fermi_level_per_eV_per_atom": 0.37, "unenhanced_sommerfeld_coefficient_mJ_per_K2_per_mol_of_atoms": 0.86, "density_g_per_cm3": 17.27, "volume_Å3_per_atom": 18.35, "magnetic_order": "ferromagnetic", "kind_of_order_is_decided_in_this_method": false, "net_moment_μB_per_formula_unit": 0.17, "formation_energy_with_spin_orbit_eV_per_atom": -0.631, "band_gap_with_spin_orbit_eV": 0.0, "states_at_fermi_level_with_spin_orbit_per_eV_per_atom": 0.38, "dimensions_of_bonding": 3, "is_polar": false, "nearest_neighbours_Å": {"Au–Au": 2.9, "Hf–Au": 2.9}, "neighbours": {"Hf": "10 Au (2 at 2.90 and 8 at 2.91 Å) and 4 Hf at 3.55 Å", "Au": "5 Au (4 at 2.90 and 1 at 2.92 Å) and 5 Hf (1 at 2.90 and 4 at 2.91 Å)"}, "lowest_mixture_of_other_formulas": [{"formula": "Hf7Au10", "space_group": "Cmce", "share_of_atoms": 0.515, "formation_energy_eV_per_atom": -0.603, "structure_is_from": "the Materials Project"}, {"formula": "HfAu3", "space_group": "Pmmn", "share_of_atoms": 0.485, "formation_energy_eV_per_atom": -0.505, "structure_is_from": "the Materials Project"}], "energy_above_that_mixture_meV_per_atom": -40}, "notes_on_the_results": {"notes": ["In a separate calculation of its elastic constants at 0 K, a strain lowered the structure's energy, so it came out mechanically unstable. These values are for it undistorted.", "The relaxed crystal is itself among the listed phases, one from the Materials Project, and the Materials Project or the COD lists a sample in its space group.", "The magnetic order is undecided, since the lowest states are too close to rank with confidence. DFT often gives a metal weak moments that the real one lacks, so this one's may not be real."]}, "run_times": {"relaxation_and_ground_state": ["Our DFT code, r²SCAN single point, 7 runs: from 5 s (3 atoms, 864 k-points, light settings) to 20 s (6 atoms, 432 k-points, spin-polarised, light settings) on 4 vCPUs, summing to 91 s.", "Our DFT code, r²SCAN single point (6 atoms, 512 k-points, spin-polarised, light settings): 14 s on 16 vCPUs (AMD EPYC).", "Our DFT code, r²SCAN relaxation (3 atoms, 864 k-points, spin-polarised, 6 steps): 48 s on 4 vCPUs (AMD EPYC).", "Our DFT code, r²SCAN relaxation, 2 runs (3 atoms, 4,000 k-points, 6 steps): 30 s and 49 s (spin-polarised) on 16 vCPUs (AMD EPYC).", "Our DFT code, r²SCAN single point with band energies (3 atoms, 4,000 k-points, bands at 348 k-points, spin-polarised): 14 s on 16 vCPUs (AMD EPYC).", "Our DFT code, r²SCAN single point with density of states (3 atoms, 3,087 k-points, spin-polarised): 71 s on 4 vCPUs (Intel Xeon).", "Our DFT code, r²SCAN+SOC single point with density of states (3 atoms, 3,087 k-points): 35 s on 16 vCPUs (AMD EPYC).", "Together these used 52 vCPU-minutes."]}}